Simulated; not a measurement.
{"formula": "LaAcS4", "space_group": "Cm", "property": "relaxed structure and formation energy", "method": {"name": "r²SCAN+rVV10", "program": "dft", "known_error": "On compounds with a large volume per atom in our tests, it missed measured formation enthalpies by 0.06 eV per atom and volumes by 1.7% on average."}, "notes": ["A learned potential took the relaxation's first steps, and DFT finished it. No distortion of lower symmetry was looked for, except any that an order of spins or orbitals brings, so the crystal may be unstable against one.", "The values with spin–orbit coupling rest on a further run, with no atom moved. All the others leave it out.", "The hull is built from a list of measured and predicted phases of these elements, in the same method. Most of those were relaxed by a learned potential and then loosely by DFT, which in a few left the potential's cell as it was.", "A label such as S1 counts that element's sites, in the structure's order.", "The formation energy is relative to double hcp La, fcc Ac and orthorhombic S₈.", "Our list of phases has no other structure of this formula, so none was compared.", "Actinium has no stable isotope, so this crystal is radioactive.", "The gap in r²SCAN+rVV10 is typically 20 to 30% too narrow, by our tests."], "structure": {"cell": {"a": 8.2, "b": 5.154, "c": 7.725, "beta": 98.34}, "sites": [["La", "2a", 0, 0, 0], ["Ac", "2a", 0.4025, 0, 0.4684], ["S", "2a", 0.0427, 0, 0.3747], ["S", "2a", 0.3549, 0, 0.0752], ["S", "2a", 0.6122, 0, 0.831], ["S", "2a", 0.7866, 0, 0.6528]], "relaxed_in": "r²SCAN+rVV10", "before_relaxation": {"source": "a calculated one from the Alexandria database", "space_group": "Cm", "cell": {"a": 8.177, "b": 5.189, "c": 7.776, "beta": 98.2}, "sites": [["La", "2a", 0, 0, 0], ["Ac", "2a", 0.4042, 0, 0.4677], ["S", "2a", 0.0427, 0, 0.3731], ["S", "2a", 0.3568, 0, 0.0762], ["S", "2a", 0.6118, 0, 0.8313], ["S", "2a", 0.7878, 0, 0.6521]]}}, "values": {"formation_energy_eV_per_atom": -2.124, "energy_above_hull_meV_per_atom": 71, "cohesive_energy_eV_per_atom": 5.52, "band_gap_eV": 2.31, "gap_is_direct": false, "least_direct_gap_eV": 2.85, "density_g_per_cm3": 5.08, "volume_Å3_per_atom": 26.92, "magnetic_order": "none", "formation_energy_with_spin_orbit_eV_per_atom": -2.122, "band_gap_with_spin_orbit_eV": 2.31, "least_direct_gap_with_spin_orbit_eV": 2.84, "dimensions_of_bonding": 3, "is_polar": true, "nearest_neighbours_Å": {"S–S": 2.12, "La–S": 2.86, "Ac–S": 2.93}, "neighbours": {"La": "8 S at 2.86 to 3.26 Å [distorted LaS₈ cube]", "Ac": "8 S at 2.93 to 3.26 Å [distorted AcS₈ cube]", "S1": "1 La at 2.86 Å and 3 Ac (1 at 2.93 and 2 at 2.95 Å)", "S2": "3 La (1 at 2.88 and 2 at 2.93 Å) and 1 Ac at 3.01 Å", "S3": "1 S at 2.12 Å, 1 Ac at 3.07 Å and 3 La (2 at 3.09 and 1 at 3.26 Å)", "S4": "1 S at 2.12 Å, 1 La at 2.98 Å and 3 Ac (2 at 3.16 and 1 at 3.26 Å)"}, "lowest_mixture_of_other_formulas": [{"formula": "AcS2", "space_group": "Pnma", "share_of_atoms": 0.5, "formation_energy_eV_per_atom": -2.207, "structure_is_by_analogy": true}, {"formula": "LaS2", "space_group": "Pnma", "share_of_atoms": 0.5, "formation_energy_eV_per_atom": -2.184, "structure_is_from": "the Materials Project"}], "energy_above_that_mixture_meV_per_atom": 71}, "notes_on_the_results": {"notes": ["Through its 8 S, La shares edges with 6 La and 6 Ac. Through its 8 S, Ac shares edges with 6 La and 6 Ac.", "No moments survive from a start with parallel spins.", "The band gap is indirect, from the zone-boundary point k = (0.5, 0.5, −0.5) to the zone-boundary point k = (0, 0, 0.5). The least direct gap lies at a point near k = (0.33, 0.47, −0.33). Here k is in the reciprocal axes of the conventional cell."]}, "run_times": {"relaxation_and_ground_state": ["The learned potential PET-MAD, first guess at the structure, which DFT may not use (6 atoms): 18 s on 4 vCPUs (AMD EPYC).", "r²SCAN+rVV10 single point, 3 runs (6 atoms): from 23 s (48 k-points) to 71 s (64 k-points, spin-polarised) on 4 vCPUs (Intel Xeon), summing to 2.3 min.", "r²SCAN+rVV10 relaxation (6 atoms, 64 k-points, 11 steps): 3.4 min on 4 vCPUs (Intel Xeon).", "r²SCAN+rVV10 single point with band energies, 3 runs (6 atoms, 64 k-points): from 15 s (bands at 15 k-points) to 46 s (bands at 125 k-points) on 4 vCPUs, summing to 80 s.", "r²SCAN+rVV10+SOC single point with band energies (6 atoms, 48 k-points, bands at 13 k-points): 12 s on 16 vCPUs (AMD EPYC).", "Together these used 32 vCPU-minutes."]}}